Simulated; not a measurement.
{"formula": "WCo3", "space_group": "P-6m2", "property": "relaxed structure and formation energy", "method": {"name": "r²SCAN", "program": "dft", "known_error": "On magnetic metals in our tests, it missed measured formation enthalpies by 0.08 eV per atom and volumes by 2% on average. Its competing phases and elements may have used one too. Put on one zero, their energies agreed within 0.13 meV per atom in nine of ten, but about one magnetic run in fifty ended in another state."}, "notes": ["A learned potential took the relaxation's first steps, and DFT finished it. No distortion of lower symmetry was looked for, except any that an order of spins or orbitals brings, so the crystal may be unstable against one.", "The values with spin–orbit coupling rest on a further run, with no atom moved and the spins started along c. All the others leave it out.", "The hull is built from a list of measured and predicted phases of these elements, in the same method. Most of those were relaxed by a learned potential and then loosely by DFT, which in a few left the potential's cell as it was.", "In our tests the cohesive energies of 22 transition metals missed by 0.4 eV per atom on average, and a compound carries its elements' errors in proportion.", "The states at the Fermi level are averaged over about 0.1 eV.", "A label such as Co1 counts that element's sites, in the structure's order.", "The formation energy is relative to bcc W and ferromagnetic fcc Co (lower in r²SCAN than its usual form).", "r²SCAN puts the magnetic metals Cr, Fe and Co too low in energy beside many of their compounds, so one that has been made can seem unstable, most of all where that element is among its competing phases. In our tests, the formation energies of CoSb, Co₂P, Zr₂Co, HfCo₂, FeGe, FeSi and Cr₃Si lay about 0.1 to 0.2 eV per atom above measured ones, but those of Pt's alloys with Cr or Fe (CrPt₃, FePt, FePt₃ and Fe₃Pt) lay about as far below.", "r²SCAN can give a metal moments that are too large, or that the real one lacks, and can choose the wrong order."], "caution": "Some of these results are doubtful; see the notes after them.", "structure": {"cell": {"a": 2.624, "c": 8.227}, "sites": [["W", "1a", 0, 0, 0], ["Co", "1b", 0, 0, 0.5], ["Co", "2h", "1/3", "2/3", 0.2674]], "relaxed_in": "r²SCAN", "before_relaxation": {"source": "an ordered model of a disordered alloy, made by putting other elements into a structure from the Materials Project or the Crystallography Open Database and relaxing it with the learned potential PET-OMat", "space_group": "P-6m2", "cell": {"a": 2.648, "c": 8.136}, "sites": [["W", "1a", 0, 0, 0], ["Co", "1b", 0, 0, 0.5], ["Co", "2h", "1/3", "2/3", 0.2634]]}}, "values": {"formation_energy_eV_per_atom": 0.305, "energy_above_hull_meV_per_atom": 305, "cohesive_energy_eV_per_atom": 5.23, "band_gap_eV": 0.0, "states_at_fermi_level_per_eV_per_atom": 0.93, "unenhanced_sommerfeld_coefficient_mJ_per_K2_per_mol_of_atoms": 2.18, "density_g_per_cm3": 12.21, "volume_Å3_per_atom": 12.26, "magnetic_order": "antiferromagnetic", "kind_of_order_is_decided_in_this_method": true, "net_moment_μB_per_formula_unit": 0.0, "formation_energy_with_spin_orbit_eV_per_atom": 0.307, "band_gap_with_spin_orbit_eV": 0.0, "states_at_fermi_level_with_spin_orbit_per_eV_per_atom": 0.95, "dimensions_of_bonding": 3, "is_polar": false, "nearest_neighbours_Å": {"Co–Co": 2.44, "W–W": 2.62}, "neighbours": {"W": "6 W at 2.62 Å and 6 Co at 2.67 Å [anticuboctahedron]", "Co1": "12 Co (6 at 2.44 and 6 at 2.62 Å) [anticuboctahedron]", "Co2": "9 Co (3 at 2.44 and 6 at 2.62 Å) and 3 W at 2.67 Å [anticuboctahedron]"}, "lowest_mixture_of_other_formulas": [{"formula": "Co", "share_of_atoms": 0.75}, {"formula": "W", "share_of_atoms": 0.25}], "energy_above_that_mixture_meV_per_atom": 305}, "measured": ["Measured on Co3W (P63/mmc): volume 11.69 Å³/atom (diffraction)."], "notes_on_the_results": {"notes": ["In a separate calculation of its elastic constants at 0 K, a strain lowered the structure's energy, so it came out mechanically unstable. These values are for it undistorted.", "Another structure of this formula, a measured one (COD 1524836) in space group P6_3/mmc, lies 217 meV per atom below the crystal. That structure has a formation energy of 0.088 eV per atom and 11.5 Å³ per atom, and is listed with 8 atoms in its primitive cell. On its own mesh of k-points, that structure's gap is zero in r²SCAN."]}, "run_times": {"relaxation_and_ground_state": ["The learned potential PET-OMat, first guess at the structure, which DFT may not use (4 atoms): 7 s on 4 vCPUs (Intel Xeon).", "r²SCAN single point, 12 runs: from 6 s (4 atoms, 243 k-points, spin-polarised) to 30 s (8 atoms, 640 k-points, spin-polarised, light settings) on 4 vCPUs, summing to 2.6 min.", "r²SCAN single point, 4 runs (spin-polarised): from 11 s (8 atoms, 900 k-points, light settings) to 23 s (16 atoms, 320 k-points, light settings) on 16 vCPUs (AMD EPYC), summing to 64 s.", "r²SCAN relaxation, 2 runs (4 atoms, 980 k-points, spin-polarised): 20 s (6 steps) and 47 s (8 steps) on 4 vCPUs.", "r²SCAN relaxation (4 atoms, 5,000 k-points, spin-polarised, 4 steps): 4 s on one H100 GPU.", "r²SCAN relaxation, 2 runs (8 atoms, spin-polarised): 11 s (588 k-points, 6 steps) and 25 s (392 k-points, 10 steps) on 16 vCPUs (AMD EPYC).", "r²SCAN single point with band energies (8 atoms, 2,500 k-points, bands at 210 k-points, spin-polarised): 32 s on 16 vCPUs (AMD EPYC).", "r²SCAN single point with density of states (8 atoms, 242 k-points, 1,936-point k-mesh for the density of states, spin-polarised): 41 s on 4 vCPUs (AMD EPYC).", "r²SCAN+SOC single point with density of states (8 atoms, 242 k-points, 1,936-point k-mesh for the density of states): 68 s on 16 vCPUs (AMD EPYC).", "Together these used 72 vCPU-minutes and 4 s of an H100."]}}